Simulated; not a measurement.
{"series": "ZrO2 with n Sn on cation sites and 1 uncompensated anion vacancy, in a cell of 32 formula units, stress-free", "what_changes": "the number n", "about": "These values are gathered from the members' own records, and the series may have further members that aren't given here. A pair of members is compared in the methods that have both. The methods disagree on it if two put it in opposite orders, each by more than any stated margin, and it's otherwise too close to tell if one is within that margin. Signs are counted likewise. A percentage is null where the mean size is within the margin. Agreement between methods doesn't show that they're right.", "quantities": [{"quantity": "the monoclinic (P2₁/c) phase's energy over the polar phase's, in meV per formula unit", "methods_and_checks": ["DFT, from structures that the learned potential PET-MAD proposed. Each semilocal functional has its own relaxations, and any other method is a single point on those of r²SCAN+rVV10. The nearest checks against measurements follow, for r²SCAN+rVV10. The tetragonal phase's energy over the monoclinic's at 0 K, against the heats of that change in hot HfO2 and ZrO2: 28% too high on 2 values (mark 30%); the change is 98% off. This missed our marks. Whether the dopants with which one lab found a high remanent polarisation (Y, La, Sr, Ba, Nd, Sm and Er) favour polar over monoclinic HfO2, at 6.25%, more than those with a low one (Al, Ga, In, Mg, Co and Ni): 42 of 42 pairs go the right way. This met our marks. The order within either group wasn't tested. Which way HfO2's phases move with more Y, Sr, Ba, Mg or Ce, against experiment: 5 of 6 go the right way. This met our marks. The wrong one is Mg's."], "members": [{"member": "n = 0 (Zr32O63)", "r²SCAN+rVV10": -28.4, "r²SCAN": -44.3, "PBEsol": -46.5, "LDA": -33.3, "HSE06": -55.9}, {"member": "n = 1 (Zr31SnO63)", "r²SCAN+rVV10": -22.5, "r²SCAN": -36.7, "PBEsol": -39.7, "LDA": -28.0, "HSE06": -46.6}, {"member": "n = 2 (Zr30Sn2O63)", "r²SCAN+rVV10": -22.9, "r²SCAN": -37.4, "PBEsol": -39.6, "LDA": -27.6, "HSE06": -48.0}], "agreement": {"margin": 2.0, "all methods": {"on_each_member's_sign": {"agree": 3, "disagree": 0}, "on_each_pair's_order": {"agree": 2, "disagree": 0, "too_close_to_tell": 1}}, "r²SCAN against r²SCAN+rVV10": {"on_each_member's_sign": {"agree": 3, "disagree": 0}, "on_each_pair's_order": {"agree": 2, "disagree": 0, "too_close_to_tell": 1}, "mean_difference": -14.9, "mean_absolute_difference_as_percent_of_the_mean_size": 60.4, "mean_absolute_difference_in_changes_between_members_as_percent_of_their_mean_size": 28.8}, "PBEsol against r²SCAN+rVV10": {"on_each_member's_sign": {"agree": 3, "disagree": 0}, "on_each_pair's_order": {"agree": 2, "disagree": 0, "too_close_to_tell": 1}, "mean_difference": -17.3, "mean_absolute_difference_as_percent_of_the_mean_size": 70.5, "mean_absolute_difference_in_changes_between_members_as_percent_of_their_mean_size": 23.7}, "LDA against r²SCAN+rVV10": {"on_each_member's_sign": {"agree": 3, "disagree": 0}, "on_each_pair's_order": {"agree": 2, "disagree": 0, "too_close_to_tell": 1}, "mean_difference": -5.03, "mean_absolute_difference_as_percent_of_the_mean_size": 20.5, "mean_absolute_difference_in_changes_between_members_as_percent_of_their_mean_size": 13.6}, "HSE06 against r²SCAN+rVV10": {"on_each_member's_sign": {"agree": 3, "disagree": 0}, "on_each_pair's_order": {"agree": 2, "disagree": 0, "too_close_to_tell": 1}, "mean_difference": -25.6, "mean_absolute_difference_as_percent_of_the_mean_size": 103.9, "mean_absolute_difference_in_changes_between_members_as_percent_of_their_mean_size": 57.6}}}, {"quantity": "the tetragonal (P4₂/nmc) phase's energy over the polar phase's, in meV per formula unit", "methods_and_checks": ["DFT, from structures that the learned potential PET-MAD proposed. Each semilocal functional has its own relaxations, and any other method is a single point on those of r²SCAN+rVV10. The nearest checks against measurements follow, for r²SCAN+rVV10. The tetragonal phase's energy over the monoclinic's at 0 K, against the heats of that change in hot HfO2 and ZrO2: 28% too high on 2 values (mark 30%); the change is 98% off. This missed our marks. Whether the dopants with which one lab found a high remanent polarisation (Y, La, Sr, Ba, Nd, Sm and Er) favour polar over monoclinic HfO2, at 6.25%, more than those with a low one (Al, Ga, In, Mg, Co and Ni): 42 of 42 pairs go the right way. This met our marks. The order within either group wasn't tested. Which way HfO2's phases move with more Y, Sr, Ba, Mg or Ce, against experiment: 5 of 6 go the right way. This met our marks. The wrong one is Mg's."], "members": [{"member": "n = 0 (Zr32O63)", "r²SCAN+rVV10": 24.0, "r²SCAN": 27.7, "PBEsol": 24.2, "LDA": 8.1, "HSE06": 28.6}, {"member": "n = 1 (Zr31SnO63)", "r²SCAN+rVV10": 17.9, "r²SCAN": 21.6, "PBEsol": 18.3, "LDA": 2.7, "HSE06": 22.5}, {"member": "n = 2 (Zr30Sn2O63)", "r²SCAN+rVV10": 13.6, "r²SCAN": 16.4, "PBEsol": 14.7, "LDA": 1.1, "HSE06": 17.2}], "agreement": {"margin": 2.0, "all methods": {"on_each_member's_sign": {"agree": 2, "disagree": 0, "too_close_to_tell": 1}, "on_each_pair's_order": {"agree": 2, "disagree": 0, "too_close_to_tell": 1}}, "r²SCAN against r²SCAN+rVV10": {"on_each_member's_sign": {"agree": 3, "disagree": 0}, "on_each_pair's_order": {"agree": 3, "disagree": 0}, "mean_difference": 3.4, "mean_absolute_difference_as_percent_of_the_mean_size": 18.4, "mean_absolute_difference_in_changes_between_members_as_percent_of_their_mean_size": 8.7}, "PBEsol against r²SCAN+rVV10": {"on_each_member's_sign": {"agree": 3, "disagree": 0}, "on_each_pair's_order": {"agree": 3, "disagree": 0}, "mean_difference": 0.567, "mean_absolute_difference_as_percent_of_the_mean_size": 3.1, "mean_absolute_difference_in_changes_between_members_as_percent_of_their_mean_size": 8.7}, "LDA against r²SCAN+rVV10": {"on_each_member's_sign": {"agree": 2, "disagree": 0, "too_close_to_tell": 1}, "on_each_pair's_order": {"agree": 2, "disagree": 0, "too_close_to_tell": 1}, "mean_difference": -14.5, "mean_absolute_difference_as_percent_of_the_mean_size": 78.6, "mean_absolute_difference_in_changes_between_members_as_percent_of_their_mean_size": 32.7}, "HSE06 against r²SCAN+rVV10": {"on_each_member's_sign": {"agree": 3, "disagree": 0}, "on_each_pair's_order": {"agree": 3, "disagree": 0}, "mean_difference": 4.27, "mean_absolute_difference_as_percent_of_the_mean_size": 23.1, "mean_absolute_difference_in_changes_between_members_as_percent_of_their_mean_size": 9.6}}}, {"quantity": "the polar phase's gap, in eV", "methods_and_checks": ["DFT, from structures that the learned potential PET-MAD proposed. Each semilocal functional has its own relaxations, and any other method is a single point on those of r²SCAN+rVV10. The gap counts a defect's level. The nearest checks against measurements follow. The HSE06 gap, against a film of Hf0.5Zr0.5O2: 6% too high on 1 value (mark 10%). This met our marks."], "members": [{"member": "n = 0 (Zr32O63)", "r²SCAN+rVV10": 1.69, "r²SCAN": 1.67, "PBEsol": 1.35, "LDA": 1.33, "HSE06": 2.32}, {"member": "n = 1 (Zr31SnO63)", "r²SCAN+rVV10": 2.91, "r²SCAN": 2.92, "PBEsol": 2.53, "LDA": 2.5, "HSE06": 3.58}, {"member": "n = 2 (Zr30Sn2O63)", "r²SCAN+rVV10": 2.76, "r²SCAN": 2.76, "PBEsol": 2.33, "LDA": 2.32, "HSE06": 3.43}], "agreement": {"margin": 0.03, "all methods": {"on_each_member's_sign": {"agree": 3, "disagree": 0}, "on_each_pair's_order": {"agree": 3, "disagree": 0}}, "r²SCAN against r²SCAN+rVV10": {"on_each_member's_sign": {"agree": 3, "disagree": 0}, "on_each_pair's_order": {"agree": 3, "disagree": 0}, "mean_difference": -0.00333, "mean_absolute_difference_as_percent_of_the_mean_size": 0.4, "mean_absolute_difference_in_changes_between_members_as_percent_of_their_mean_size": 2.5}, "PBEsol against r²SCAN+rVV10": {"on_each_member's_sign": {"agree": 3, "disagree": 0}, "on_each_pair's_order": {"agree": 3, "disagree": 0}, "mean_difference": -0.383, "mean_absolute_difference_as_percent_of_the_mean_size": 15.6, "mean_absolute_difference_in_changes_between_members_as_percent_of_their_mean_size": 7.4}, "LDA against r²SCAN+rVV10": {"on_each_member's_sign": {"agree": 3, "disagree": 0}, "on_each_pair's_order": {"agree": 3, "disagree": 0}, "mean_difference": -0.403, "mean_absolute_difference_as_percent_of_the_mean_size": 16.4, "mean_absolute_difference_in_changes_between_members_as_percent_of_their_mean_size": 6.6}, "HSE06 against r²SCAN+rVV10": {"on_each_member's_sign": {"agree": 3, "disagree": 0}, "on_each_pair's_order": {"agree": 3, "disagree": 0}, "mean_difference": 0.657, "mean_absolute_difference_as_percent_of_the_mean_size": 26.8, "mean_absolute_difference_in_changes_between_members_as_percent_of_their_mean_size": 3.3}}}, {"quantity": "the barrier to uniform reversal by the tetragonal structure, in meV per formula unit", "methods_and_checks": ["DFT, from structures that the learned potential PET-MAD proposed. Each semilocal functional has its own relaxations, and any other method is a single point on those of r²SCAN+rVV10. A barrier is its top over the starting state, so it leaves out the larger climb from any lower structure on the way. Barriers have no measured values. The nearest checks against measurements follow, for r²SCAN+rVV10. The steepest slope of a uniform reversal's energy against its polarisation, on the route where it's least, against the coercive fields along c of (111) HfO2 films with Ce, Y or Zr: 7.7 times as large on 5 values (mark 50%). This missed our marks. Films switch by nuclei and moving walls."], "members": [{"member": "n = 0 (Zr32O63)", "r²SCAN+rVV10": 41.3, "r²SCAN": 39.8, "PBEsol": 41.3, "LDA": 38.9, "HSE06": 39.5}, {"member": "n = 1 (Zr31SnO63)", "r²SCAN+rVV10": 40.0, "r²SCAN": 38.1, "PBEsol": 39.4, "LDA": 38.2, "HSE06": 37.5}, {"member": "n = 2 (Zr30Sn2O63)", "r²SCAN+rVV10": 39.3, "r²SCAN": 37.6, "PBEsol": 38.4, "LDA": 37.3, "HSE06": 37.0}], "agreement": {"margin": 2.0, "all methods": {"on_each_member's_sign": {"agree": 3, "disagree": 0}, "on_each_pair's_order": {"agree": 0, "disagree": 0, "too_close_to_tell": 3}}, "r²SCAN against r²SCAN+rVV10": {"on_each_member's_sign": {"agree": 3, "disagree": 0}, "on_each_pair's_order": {"agree": 0, "disagree": 0, "too_close_to_tell": 3}, "mean_difference": -1.7, "mean_absolute_difference_as_percent_of_the_mean_size": 4.2, "mean_absolute_difference_in_changes_between_members_as_percent_of_their_mean_size": null}, "PBEsol against r²SCAN+rVV10": {"on_each_member's_sign": {"agree": 3, "disagree": 0}, "on_each_pair's_order": {"agree": 0, "disagree": 0, "too_close_to_tell": 3}, "mean_difference": -0.5, "mean_absolute_difference_as_percent_of_the_mean_size": 1.2, "mean_absolute_difference_in_changes_between_members_as_percent_of_their_mean_size": null}, "LDA against r²SCAN+rVV10": {"on_each_member's_sign": {"agree": 3, "disagree": 0}, "on_each_pair's_order": {"agree": 0, "disagree": 0, "too_close_to_tell": 3}, "mean_difference": -2.07, "mean_absolute_difference_as_percent_of_the_mean_size": 5.1, "mean_absolute_difference_in_changes_between_members_as_percent_of_their_mean_size": null}, "HSE06 against r²SCAN+rVV10": {"on_each_member's_sign": {"agree": 3, "disagree": 0}, "on_each_pair's_order": {"agree": 0, "disagree": 0, "too_close_to_tell": 3}, "mean_difference": -2.2, "mean_absolute_difference_as_percent_of_the_mean_size": 5.5, "mean_absolute_difference_in_changes_between_members_as_percent_of_their_mean_size": null}}}, {"quantity": "the barrier to uniform reversal across the cation planes, in meV per formula unit", "methods_and_checks": ["DFT, from structures that the learned potential PET-MAD proposed. Each semilocal functional has its own relaxations, and any other method is a single point on those of r²SCAN+rVV10. A barrier is its top over the starting state, so it leaves out the larger climb from any lower structure on the way. Barriers have no measured values. The nearest checks against measurements follow, for r²SCAN+rVV10. The steepest slope of a uniform reversal's energy against its polarisation, on the route where it's least, against the coercive fields along c of (111) HfO2 films with Ce, Y or Zr: 7.7 times as large on 5 values (mark 50%). This missed our marks. Films switch by nuclei and moving walls."], "members": [{"member": "n = 0 (Zr32O63)", "r²SCAN+rVV10": 119.6, "r²SCAN": 134.3, "PBEsol": 124.1, "LDA": 116.8, "HSE06": 155.8}, {"member": "n = 1 (Zr31SnO63)", "r²SCAN+rVV10": 121.0, "r²SCAN": 134.0, "PBEsol": 126.0, "LDA": 121.7, "HSE06": 154.3}, {"member": "n = 2 (Zr30Sn2O63)", "r²SCAN+rVV10": 121.3, "r²SCAN": 134.6, "PBEsol": 126.0, "LDA": 121.6, "HSE06": 154.8}], "agreement": {"margin": 2.0, "all methods": {"on_each_member's_sign": {"agree": 3, "disagree": 0}, "on_each_pair's_order": {"agree": 0, "disagree": 0, "too_close_to_tell": 3}}, "r²SCAN against r²SCAN+rVV10": {"on_each_member's_sign": {"agree": 3, "disagree": 0}, "on_each_pair's_order": {"agree": 0, "disagree": 0, "too_close_to_tell": 3}, "mean_difference": 13.7, "mean_absolute_difference_as_percent_of_the_mean_size": 11.3, "mean_absolute_difference_in_changes_between_members_as_percent_of_their_mean_size": null}, "PBEsol against r²SCAN+rVV10": {"on_each_member's_sign": {"agree": 3, "disagree": 0}, "on_each_pair's_order": {"agree": 0, "disagree": 0, "too_close_to_tell": 3}, "mean_difference": 4.73, "mean_absolute_difference_as_percent_of_the_mean_size": 3.9, "mean_absolute_difference_in_changes_between_members_as_percent_of_their_mean_size": null}, "LDA against r²SCAN+rVV10": {"on_each_member's_sign": {"agree": 3, "disagree": 0}, "on_each_pair's_order": {"agree": 0, "disagree": 0, "too_close_to_tell": 3}, "mean_difference": -0.6, "mean_absolute_difference_as_percent_of_the_mean_size": 1.1, "mean_absolute_difference_in_changes_between_members_as_percent_of_their_mean_size": null}, "HSE06 against r²SCAN+rVV10": {"on_each_member's_sign": {"agree": 3, "disagree": 0}, "on_each_pair's_order": {"agree": 0, "disagree": 0, "too_close_to_tell": 3}, "mean_difference": 34.3, "mean_absolute_difference_as_percent_of_the_mean_size": 28.5, "mean_absolute_difference_in_changes_between_members_as_percent_of_their_mean_size": null}}}, {"quantity": "the barrier on the lowest free path found, in meV per formula unit", "methods_and_checks": ["DFT, from structures that the learned potential PET-MAD proposed. Each semilocal functional has its own relaxations, and any other method is a single point on those of r²SCAN+rVV10. A barrier is its top over the starting state, so it leaves out the larger climb from any lower structure on the way. On a free path the rows of atoms needn't reverse in step, so its barrier depends on the cell's size. The main method is r²SCAN+rVV10. The other methods have only the saddle that is highest in the main one. Barriers have no measured values. The nearest checks against measurements follow, for r²SCAN+rVV10. The steepest slope of a uniform reversal's energy against its polarisation, on the route where it's least, against the coercive fields along c of (111) HfO2 films with Ce, Y or Zr: 7.7 times as large on 5 values (mark 50%). This missed our marks. Films switch by nuclei and moving walls."], "members": [{"member": "n = 0 (Zr32O63)", "r²SCAN+rVV10": 40.7, "r²SCAN": 39.2, "PBEsol": 40.0, "LDA": 36.3, "HSE06": 39.1}, {"member": "n = 1 (Zr31SnO63)", "r²SCAN+rVV10": 34.9, "r²SCAN": 33.8, "PBEsol": 34.3, "LDA": 31.3, "HSE06": 33.1}, {"member": "n = 2 (Zr30Sn2O63)", "r²SCAN+rVV10": 33.7, "r²SCAN": 32.5, "PBEsol": 33.2, "LDA": 30.7, "HSE06": 31.8}], "agreement": {"margin": 2.0, "all methods": {"on_each_member's_sign": {"agree": 3, "disagree": 0}, "on_each_pair's_order": {"agree": 2, "disagree": 0, "too_close_to_tell": 1}}, "r²SCAN against r²SCAN+rVV10": {"on_each_member's_sign": {"agree": 3, "disagree": 0}, "on_each_pair's_order": {"agree": 2, "disagree": 0, "too_close_to_tell": 1}, "mean_difference": -1.27, "mean_absolute_difference_as_percent_of_the_mean_size": 3.5, "mean_absolute_difference_in_changes_between_members_as_percent_of_their_mean_size": 5.7}, "PBEsol against r²SCAN+rVV10": {"on_each_member's_sign": {"agree": 3, "disagree": 0}, "on_each_pair's_order": {"agree": 2, "disagree": 0, "too_close_to_tell": 1}, "mean_difference": -0.6, "mean_absolute_difference_as_percent_of_the_mean_size": 1.6, "mean_absolute_difference_in_changes_between_members_as_percent_of_their_mean_size": 2.9}, "LDA against r²SCAN+rVV10": {"on_each_member's_sign": {"agree": 3, "disagree": 0}, "on_each_pair's_order": {"agree": 2, "disagree": 0, "too_close_to_tell": 1}, "mean_difference": -3.67, "mean_absolute_difference_as_percent_of_the_mean_size": 10.1, "mean_absolute_difference_in_changes_between_members_as_percent_of_their_mean_size": 20.0}, "HSE06 against r²SCAN+rVV10": {"on_each_member's_sign": {"agree": 3, "disagree": 0}, "on_each_pair's_order": {"agree": 2, "disagree": 0, "too_close_to_tell": 1}, "mean_difference": -1.77, "mean_absolute_difference_as_percent_of_the_mean_size": 4.8, "mean_absolute_difference_in_changes_between_members_as_percent_of_their_mean_size": 4.3}}}, {"quantity": "the polarisation that reverses by the tetragonal structure, in μC/cm²", "methods_and_checks": ["DFT, from structures that the learned potential PET-MAD proposed. Each semilocal functional has its own relaxations, and any other method is a single point on those of r²SCAN+rVV10. The nearest checks against measurements follow, for r²SCAN+rVV10. The polarisation by the tetragonal route, against spontaneous ones inferred from Y-doped HfO2 films: 12% off on 3 values (mark 20%). This met our marks. That polarisation, against √3 times the remanent one of (111) HfO2 films with Ce, Y or Zr: 2.1 times as large on 5 values (mark 20%); the changes are 46% off; 2 of 2 go the right way. This missed our marks. A remanent value counts only the part of a film that is polar and switches."], "members": [{"member": "n = 0 (Zr32O63)", "r²SCAN+rVV10": 54.7, "r²SCAN": 52.4, "PBEsol": 55.4, "LDA": 57.6}, {"member": "n = 1 (Zr31SnO63)", "r²SCAN+rVV10": 48.6, "r²SCAN": 46.2, "PBEsol": 49.4, "LDA": 51.5}, {"member": "n = 2 (Zr30Sn2O63)", "r²SCAN+rVV10": 47.7, "r²SCAN": 44.8, "PBEsol": 48.4, "LDA": 50.7}], "agreement": {"margin": 0.3, "all methods": {"on_each_member's_sign": {"agree": 3, "disagree": 0}, "on_each_pair's_order": {"agree": 3, "disagree": 0}}, "r²SCAN against r²SCAN+rVV10": {"on_each_member's_sign": {"agree": 3, "disagree": 0}, "on_each_pair's_order": {"agree": 3, "disagree": 0}, "mean_difference": -2.53, "mean_absolute_difference_as_percent_of_the_mean_size": 5.0, "mean_absolute_difference_in_changes_between_members_as_percent_of_their_mean_size": 8.6}, "PBEsol against r²SCAN+rVV10": {"on_each_member's_sign": {"agree": 3, "disagree": 0}, "on_each_pair's_order": {"agree": 3, "disagree": 0}, "mean_difference": 0.733, "mean_absolute_difference_as_percent_of_the_mean_size": 1.5, "mean_absolute_difference_in_changes_between_members_as_percent_of_their_mean_size": 1.4}, "LDA against r²SCAN+rVV10": {"on_each_member's_sign": {"agree": 3, "disagree": 0}, "on_each_pair's_order": {"agree": 3, "disagree": 0}, "mean_difference": 2.93, "mean_absolute_difference_as_percent_of_the_mean_size": 5.8, "mean_absolute_difference_in_changes_between_members_as_percent_of_their_mean_size": 1.4}}}, {"quantity": "the polarisation that reverses across the cation planes, in μC/cm²", "methods_and_checks": ["DFT, from structures that the learned potential PET-MAD proposed. Each semilocal functional has its own relaxations, and any other method is a single point on those of r²SCAN+rVV10. The nearest checks against measurements follow, for r²SCAN+rVV10. The polarisation by the tetragonal route, against spontaneous ones inferred from Y-doped HfO2 films: 12% off on 3 values (mark 20%). This met our marks. That polarisation, against √3 times the remanent one of (111) HfO2 films with Ce, Y or Zr: 2.1 times as large on 5 values (mark 20%); the changes are 46% off; 2 of 2 go the right way. This missed our marks. A remanent value counts only the part of a film that is polar and switches."], "members": [{"member": "n = 0 (Zr32O63)", "r²SCAN+rVV10": 65.4, "r²SCAN": 67.1, "PBEsol": 65.3, "LDA": 64.9}, {"member": "n = 1 (Zr31SnO63)", "r²SCAN+rVV10": 66.0, "r²SCAN": 67.7, "PBEsol": 65.8, "LDA": 65.6}, {"member": "n = 2 (Zr30Sn2O63)", "r²SCAN+rVV10": 67.2, "r²SCAN": 69.1, "PBEsol": 66.8, "LDA": 66.3}], "agreement": {"margin": 0.3, "all methods": {"on_each_member's_sign": {"agree": 3, "disagree": 0}, "on_each_pair's_order": {"agree": 3, "disagree": 0}}, "r²SCAN against r²SCAN+rVV10": {"on_each_member's_sign": {"agree": 3, "disagree": 0}, "on_each_pair's_order": {"agree": 3, "disagree": 0}, "mean_difference": 1.77, "mean_absolute_difference_as_percent_of_the_mean_size": 2.7, "mean_absolute_difference_in_changes_between_members_as_percent_of_their_mean_size": 11.1}, "PBEsol against r²SCAN+rVV10": {"on_each_member's_sign": {"agree": 3, "disagree": 0}, "on_each_pair's_order": {"agree": 3, "disagree": 0}, "mean_difference": -0.233, "mean_absolute_difference_as_percent_of_the_mean_size": 0.4, "mean_absolute_difference_in_changes_between_members_as_percent_of_their_mean_size": 16.7}, "LDA against r²SCAN+rVV10": {"on_each_member's_sign": {"agree": 3, "disagree": 0}, "on_each_pair's_order": {"agree": 3, "disagree": 0}, "mean_difference": -0.6, "mean_absolute_difference_as_percent_of_the_mean_size": 0.9, "mean_absolute_difference_in_changes_between_members_as_percent_of_their_mean_size": 27.8}}}]}